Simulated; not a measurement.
{"title": "HF breaking the last Si–O back bond of (*O)SiF₂(CH₃), on α-cristobalite SiO₂(101) with 4.9 single silanols per nm²", "sort": "cleavage of the last back bond", "process": "chemical etching, by neutral molecules or atoms in a vacuum, with no ions, light or solvent", "equation": "(*O)SiF₂(CH₃) + HF(g) → *OH + SiF₃(CH₃)(g)", "notation": "A star marks an atom that is bound to the rest of the solid, a dot a dangling bond, and (g) one molecule or atom in the gas.", "surface": "α-cristobalite SiO₂(101) with 4.9 single silanols per nm². In place of one OH, a further Si atom with CH₃, F and F was bound to the surface through O.", "molecules": ["HF, hydrogen fluoride"], "series": [{"series": "A molecule breaks one of a surface atom's bonds (the proton's relay: none; the surface: α-cristobalite SiO₂(101) with 4.9 single silanols per nm²; the site: 1; the bond: to *O (a back bond); the atom's end groups: F₂(CH₃); the atom's bonds to the solid: 1; the added atom: Si through O)", "what_changes": "the etchant", "here": "HF"}, {"series": "A molecule breaks one of a surface atom's bonds (the etchant: HF; the surface: α-cristobalite SiO₂(101) with 4.9 single silanols per nm²; the site: 1; the bond: to *O (a back bond); the atom's end groups: F₂(CH₃); the atom's bonds to the solid: 1; the added atom: Si through O)", "what_changes": "the proton's relay", "here": "none"}, {"series": "A molecule breaks one of a surface atom's bonds (the etchant: HF; the proton's relay: none; the surface: α-cristobalite SiO₂(101) with 4.9 single silanols per nm²; the site: 1; the bond: to *O (a back bond); the atom's bonds to the solid: 1; the added atom: Si through O)", "what_changes": "the atom's end groups", "here": "F₂(CH₃)"}], "method": {"slab": "The slab was cut from the bulk crystal, with two sheets of tetrahedra. Its lowest layers are held at the bulk's places, and their cut bonds are capped with H. Its top was annealed with the learned potential PET-MAD-S 1.6, and r²SCAN+rVV10 then chose among several forms. For this record DFT relaxed all but the 40 held atoms of the slab's 118 (Si₃₃CH₁₈O₆₄F₂), in a periodic cell of 12.86 by 12.86 Å at 99° (1.63 nm²) that is 25 Å high. The cell's sides and the held atoms' places were set beforehand, with our DFT code, another plane-wave PAW code.", "dft": "Plane-wave PAW DFT in VASP 6.6.1, with a cutoff of 500 eV, the Γ point alone, Gaussian smearing of 0.01 eV and a dipole correction. Each gas is one molecule in a box, at the same cutoff. The PAW datasets are VASP's C_GW_new, F_GW_new, H_GW, O_GW_new and Si, whose projectors are applied in real space on slabs. Structures were converged on r²SCAN+rVV10's own forces, to 0.03 eV/Å unless a doubt says otherwise, by our optimiser, in which a learned potential only chooses the next point. Each energy is then a single point from a fresh start, with its total moment held at a whole number. Where a closed shell on a slab had orbitals that polarise easily, or a narrow gap, a start with opposed moments was tried too, and a triplet if that won, if the gap was narrow or, in r²SCAN+rVV10, if one atom had filled and empty levels close together. A molecule with a small gap was tried at other total moments. Other methods began from r²SCAN+rVV10's moments, and on a slab kept an open shell's total. The lowest state is given, and that search can miss a lower one. The values in HSE06-D3(BJ), rev-vdW-DF2 and RPBE are such single points on r²SCAN+rVV10's structures, and not those methods' own minima or saddles. RPBE has no dispersion term, so can put a state that dispersion binds, as it does a large adsorbed molecule, far too high. Short launches in RPBE start each run, seed its spins, and print the charges of r²SCAN+rVV10's orbitals, which they then hold still. Their energies and forces, of which VASP can warn, aren't used. HSE06's exact exchange is on VASP's coarser grid (PRECFOCK = Fast), which by an estimate puts about 1% of such cases off by 0.02 to 0.05 eV, or over 10% of a small value.", "search": "Paths were searched with the potential PET-MAD (PET-MAD-S 1.6, learned from r²SCAN without spin), with D3(BJ) added. From 1 choice of reacting atoms it relaxed 179 poses with the bonds half made, tried to climb from 26 of them to saddles, and drove the bonds from 16 other starts, and found 36 paths, repeats included. 4 of the lowest paths were then tried in DFT. The record gives one that runs downhill from the gas if there is one, and otherwise the lowest, preferring those without side reactions. Each saddle has a negative curvature in DFT, and was followed down on both sides. A lower path, or another reaction altogether, may exist. Any barrier between the gas and the path's start wasn't searched for in DFT. Beside those counts, a second search from 40 new starts, with another learned potential, offered DFT two further paths. The lowest product was also sought by a second search, from new starts. Adsorbed forms were then sought again, by 268 relaxations on PET-MAD, this time also keeping those in which a proton passes to a base. DFT relaxed 1 of the new forms, which gave the adsorbed complex. That further search for adsorbed forms also began on O atoms within 5.8 Å of the reacting atom, as it did in only a few like steps.", "clusters": "A value “on a cluster” is the slab's in HSE06-D3(BJ), plus the named method's less HSE06-D3(BJ)'s on CH7F3OSi2, which is cut from each structure around the reacting atoms, with H on its 3 cut bonds. A gas is its own cluster. Those runs are PySCF's, all-electron and scalar-relativistic (X2C), with density fitting and no counterpoise correction. The functionals are in x2c-TZVPPall with added diffuse functions, and the VV10 and rVV10 terms are evaluated on densities that were converged without them. CCSD(T) is on restricted Hartree–Fock orbitals in x2c-TZVPPall, with a frozen core, and without the empty natural orbitals that MP2 and HSE06 hardly fill. MP2 adds those orbitals and the step to x2c-QZVPPall with diffuse functions, without extrapolating. Whatever the cluster leaves out, such as most of a molecule's binding by dispersion, stays the hybrid's. As a test of the cut, the change from r²SCAN+rVV10 to HSE06-D3(BJ) in the barrier differs by 0.02 eV between cluster and slab, or 2% of that value. In six steps of deposition, ωB97M-V's values on a cluster lay a mean 0.07 eV (6%) from its values on the whole slab in our DFT code, mostly binding more, and 0.19 eV (25%) for one adsorption.", "zero_point_terms": "They are harmonic, from the vibrations of 11 atoms at and around the reacting bonds, with all the others held. DFT's are from central differences of 0.03 Å, which soften the turning of an X–H, so that a free H₂'s or HF's reads up to about 200i cm⁻¹. "}, "known_errors": ["Where 17 saddles from the same search were set against experiments, mostly for small molecules on silicon and metals, r²SCAN+rVV10's energy from the gas was off by 0.38 eV on average (70% of their mean size), and too low in 16. Against seven measured activation energies of eliminations from silanes, halodisilanes and germanes in the gas, r²SCAN+rVV10 with zero-point terms was off by 0.18 eV on average (8%), and missed our mark on the changes between like reactions (0.28 eV off, or about 100% of their mean size). On those molecules ωB97M-V (7%) and CCSD(T) (5%) met our marks. The highest step of one atom's removal didn't predict the measured activation energies of eight whole etches of Si and SiO₂, and missed our mark. Three of those, all by halogens or their atoms, had a stage for which no path to a stable product was found, and the other five were off by 0.8 eV on average (about 80%). These checks, and any counts of repeated searches, are from calculations in our DFT code, another code. The quickest 26 of 28 steps that were searched afresh in both codes had the same sort of outcome, though in one a search found only a part of the path. Their r²SCAN+rVV10 barriers and other energies differed by a mean 0.018 eV (under 2%), and by at most 0.05 eV but for two reaction energies (0.13 and 0.28 eV), whose searches probably found different products. The other 2 weren't compared.", "In a random 44 steps with a whole barrier, a harder search from another seed moved that by a mean 0.04 eV (3%), and lowered no highest saddle by over 0.05 eV, but in two it found only a barrier 0.3 or 0.5 eV (5 or 48%) higher. Of eight with a partial or stray path, it lowered one by 1.05 eV (75% of those barriers' mean). Of 11 with no barrier, it gave a saddle in one. ", "Energies are electronic ones, extrapolated to no smearing, with no zero-point, thermal or entropy terms and no spin–orbit coupling. They hold for this slab and coverage, and the slab's size wasn't varied for this case.", "A lower adsorbed form may still lie nearby. "], "reacting_bonds": {"mechanism_searched": "The reacting Si atom gains F, and the O atom from which it parts gains H.", "site_and_mechanism": "directly", "bonds_to_form": ["Si112–F119", "O111–H120"], "bonds_to_break": ["F119–H120", "Si112–O111"]}, "outcome": "One saddle was found on the path.", "values": [{"quantity": "barrier", "definition": "The energy of the saddle less that of the adsorbed complex. The path itself starts 0.35 eV above the latter, and no barrier between those two was calculated.", "eV": {"r²SCAN+rVV10": 1.28, "CCSD(T) on a cluster": 1.48, "HSE06-D3(BJ)": 1.35, "rev-vdW-DF2": 1.22, "RPBE": 1.24, "ωB97M-V on a cluster": 1.36}, "agreement": "The slab's 3 methods with dispersion span 0.13 eV, or 10% of r²SCAN+rVV10's value.", "zero_point_term_to_add_eV": {"r²SCAN+rVV10": -0.07}}, {"quantity": "saddle's energy from the gas", "definition": "The energy of the saddle less that of the reactants apart. It's negative where the saddle lies below the gas's level.", "eV": {"r²SCAN+rVV10": 0.57, "CCSD(T) on a cluster": 0.86, "HSE06-D3(BJ)": 0.73, "rev-vdW-DF2": 0.6, "RPBE": 1.02, "ωB97M-V on a cluster": 0.73}, "agreement": "The slab's 3 methods with dispersion agree on the sign, and span 0.16 eV, or 28% of r²SCAN+rVV10's value. RPBE, without dispersion, has the same sign as r²SCAN+rVV10.", "zero_point_term_to_add_eV": {"r²SCAN+rVV10": 0.02}}, {"quantity": "reverse barrier", "definition": "The energy of the saddle less that of the path's end.", "eV": {"r²SCAN+rVV10": 1.01, "CCSD(T) on a cluster": 1.18, "HSE06-D3(BJ)": 1.04, "rev-vdW-DF2": 0.98, "RPBE": 1.3, "ωB97M-V on a cluster": 1.07}, "agreement": "The slab's 3 methods with dispersion span 0.06 eV, or 6% of r²SCAN+rVV10's value.", "zero_point_term_to_add_eV": {"r²SCAN+rVV10": -0.07}}, {"quantity": "adsorption energy", "definition": "The energy of the adsorbed complex less that of the reactants apart. It's negative where the gas binds, before it reacts. Only places near the reacting sites were searched.", "eV": {"r²SCAN+rVV10": -0.71, "CCSD(T) on a cluster": -0.61, "HSE06-D3(BJ)": -0.62, "rev-vdW-DF2": -0.62, "RPBE": -0.22, "ωB97M-V on a cluster": -0.63}, "agreement": "The slab's 3 methods with dispersion agree on the sign, and span 0.09 eV, or 13% of r²SCAN+rVV10's value. RPBE, without dispersion, has the same sign as r²SCAN+rVV10.", "zero_point_term_to_add_eV": {"r²SCAN+rVV10": 0.08}}, {"quantity": "reaction energy", "definition": "The energy of the products apart less that of the reactants apart. It's negative where the step releases energy. The surface after was relaxed from this path's end, and may not be in its lowest form.", "eV": {"r²SCAN+rVV10": -0.08, "CCSD(T) on a cluster": 0.02, "HSE06-D3(BJ)": 0.03, "rev-vdW-DF2": -0.09, "RPBE": -0.35, "ωB97M-V on a cluster": 0.0}, "agreement": "The slab's 3 methods with dispersion lie on both sides of zero, and span 0.12 eV. RPBE, without dispersion, has the same sign as r²SCAN+rVV10.", "zero_point_term_to_add_eV": {"r²SCAN+rVV10": 0.06}}, {"quantity": "reaction energy before anything leaves", "definition": "The energy of the path's end less that of the reactants apart.", "eV": {"r²SCAN+rVV10": -0.44, "CCSD(T) on a cluster": -0.31, "HSE06-D3(BJ)": -0.31, "rev-vdW-DF2": -0.37, "RPBE": -0.29, "ωB97M-V on a cluster": -0.34}, "agreement": "The slab's 3 methods with dispersion agree on the sign, and span 0.13 eV, or 30% of r²SCAN+rVV10's value. RPBE, without dispersion, has the same sign as r²SCAN+rVV10.", "zero_point_term_to_add_eV": {"r²SCAN+rVV10": 0.09}}, {"quantity": "desorption energy of what leaves", "definition": "The energy of the products apart less that of the path's end. It includes the surface's relaxation afterwards, and no barrier to it was searched for.", "eV": {"r²SCAN+rVV10": 0.36, "CCSD(T) on a cluster": 0.34, "HSE06-D3(BJ)": 0.34, "rev-vdW-DF2": 0.29, "RPBE": -0.06, "ωB97M-V on a cluster": 0.35}, "agreement": "The slab's 3 methods with dispersion agree on the sign, and span 0.07 eV, or 19% of r²SCAN+rVV10's value. RPBE, without dispersion, has the opposite sign to r²SCAN+rVV10.", "zero_point_term_to_add_eV": {"r²SCAN+rVV10": -0.02}}], "rate_constants": {"about": "log₁₀ of rates in s⁻¹ over one saddle at one site, by harmonic transition-state theory. Each takes its method's energies, and r²SCAN+rVV10's quantum vibrations of the atoms that the zero-point terms cover, with those under 50 cm⁻¹ raised to that. The spread is that of the methods with dispersion. It isn't the whole error, since tunnelling, other paths, anharmonic motion and the other atoms' entropy are left out. None is given where a barrier is too low for the theory, or from a molecule that the method binds by under 3kT. They haven't been checked against measurements, and aren't rates of growth or etching.", "tables": [{"of": "From the gas over the saddle. It's for a free site and an ideal gas at 1 Torr, and holds while adsorbed molecules mostly desorb again. None is given where they would mostly fill the site.", "rates": [{"celsius": 25, "log10_per_second": {"r²SCAN+rVV10": null, "CCSD(T) on a cluster": -12.2, "HSE06-D3(BJ)": -9.9, "rev-vdW-DF2": -7.9, "RPBE": -14.8, "ωB97M-V on a cluster": -9.9}}, {"celsius": 250, "log10_per_second": {"r²SCAN+rVV10": -3.3, "CCSD(T) on a cluster": -6.1, "HSE06-D3(BJ)": -4.8, "rev-vdW-DF2": -3.6, "RPBE": -7.6, "ωB97M-V on a cluster": -4.8}, "spread_in_decades": 2.8}, {"celsius": 600, "log10_per_second": {"r²SCAN+rVV10": -1.1, "CCSD(T) on a cluster": -2.8, "HSE06-D3(BJ)": -2.0, "rev-vdW-DF2": -1.3, "RPBE": -3.7, "ωB97M-V on a cluster": -2.0}, "spread_in_decades": 1.7}]}, {"of": "From the adsorbed complex over the saddle. The molecule can desorb instead, so this doesn't rank gases by how readily they react.", "rates": [{"celsius": 25, "log10_per_second": {"r²SCAN+rVV10": -8.1, "CCSD(T) on a cluster": -11.5, "HSE06-D3(BJ)": -9.3, "rev-vdW-DF2": -7.2, "RPBE": -7.5, "ωB97M-V on a cluster": -9.5}, "spread_in_decades": 4.3}, {"celsius": 250, "log10_per_second": {"r²SCAN+rVV10": 0.6, "CCSD(T) on a cluster": -1.3, "HSE06-D3(BJ)": -0.1, "rev-vdW-DF2": 1.2, "RPBE": 1.0, "ωB97M-V on a cluster": -0.1}, "spread_in_decades": 2.5}, {"celsius": 600, "log10_per_second": {"r²SCAN+rVV10": 5.3, "CCSD(T) on a cluster": 4.1, "HSE06-D3(BJ)": 4.9, "rev-vdW-DF2": 5.6, "RPBE": null, "ωB97M-V on a cluster": 4.8}, "spread_in_decades": 1.5}]}, {"of": "Backwards from the path's end over the saddle. The molecule can desorb instead, so this doesn't rank gases by how readily they react.", "rates": [{"celsius": 25, "log10_per_second": {"r²SCAN+rVV10": -4.3, "CCSD(T) on a cluster": -7.0, "HSE06-D3(BJ)": -4.7, "rev-vdW-DF2": -3.7, "RPBE": null, "ωB97M-V on a cluster": -5.3}, "spread_in_decades": 3.3}, {"celsius": 250, "log10_per_second": {"r²SCAN+rVV10": 2.4, "CCSD(T) on a cluster": 0.9, "HSE06-D3(BJ)": 2.2, "rev-vdW-DF2": 2.8, "RPBE": null, "ωB97M-V on a cluster": 1.9}, "spread_in_decades": 1.9}, {"celsius": 600, "log10_per_second": {"r²SCAN+rVV10": 6.0, "CCSD(T) on a cluster": 5.0, "HSE06-D3(BJ)": 5.8, "rev-vdW-DF2": 6.2, "RPBE": null, "ωB97M-V on a cluster": 5.7}, "spread_in_decades": 1.2}]}]}, "notes": ["Where two minima follow each other on the path, the saddle between them wasn't located. They can differ in conformation or in bonding.", "Si112–O111 parted between intermediate 1 and the path's end, along a rough scan that rose by 0.02 eV at most and stayed below the highest saddle.", "A separate search over sites and conformers found no product of this equation alone that lies more than 0.05 eV below this path's."], "states": {"about": "All of these are r²SCAN+rVV10's, unless a key names another method. An atom's number is its place in the cell, and a bonded neighbour is any atom within about 1.3 times the sum of the covalent radii, which at a saddle can be a mere contact. Energies count from the surface before the step, with any arriving gas far away. An imaginary wavenumber is from DFT's curvature along a direction that the optimiser's model gave, so its size is roughly a lower limit. Stiff vibrations are the harmonic ones above 1300 cm⁻¹, of the atoms around the reacting bonds alone. A slab's gap and edges are those of the whole thin slab at its k-points, surface states and underside included, so they aren't the material's own. Where a molecule has no bound empty level, its LUMO is a state of its box. The dipole is the whole cell's, and is positive where its positive end is on top. Bader's charges are from VASP's smooth valence density, in basins that critic2 found, and in tests lay up to 0.23 e from those of our DFT code (about 6% of Si's, and 10% of H's). ", "in_order": [{"state": "the surface before the step", "is": "a minimum", "lengths_Å": {"Si112–O111": 1.6}, "stiff_vibrations_per_cm": [1440, 1450, 3041, 3125, 3133], "bonded_neighbours_Å": {"O111": "Si112 1.60, Si81 1.61", "Si112": "F117 1.58, F118 1.60, O111 1.60, C113 1.82"}, "bader_charges_e": {"O111": -1.63, "Si112": 3.14}, "gap_eV": {"r²SCAN+rVV10": 6.71, "HSE06-D3(BJ)": 7.76}, "band_edges_from_the_vacuum_eV": {"r²SCAN+rVV10": {"highest_filled": -8.14, "lowest_empty": -1.44}, "HSE06-D3(BJ)": {"highest_filled": -9.04, "lowest_empty": -1.28}}, "dipole_e_Å": 0.04, "angles_deg": {"Si112–O111–Si81": 162}}, {"state": "the arriving gas", "is": "a molecule of HF", "lengths_Å": {"F119–H120": 0.92}, "stiff_vibrations_per_cm": [4055], "bonded_neighbours_Å": {"F119": "H120 0.92", "H120": "F119 0.92"}, "bader_charges_e": {"F119": -0.77, "H120": 0.77}, "homo_lumo_gap_eV": {"r²SCAN+rVV10": 9.72, "HSE06-D3(BJ)": 10.73}}, {"state": "the adsorbed complex", "is": "a minimum off the path, the lowest that was found with the gas whole, which may lie at another site", "energy_eV": -0.71, "lengths_Å": {"F119–H120": 0.96, "H120–O97": 1.63, "F119–H102": 1.8}, "stiff_vibrations_per_cm": [1434, 1438, 3034, 3118, 3123, 3295], "bonded_neighbours_Å": {"O97": "H101 0.97, Si73 1.64", "H102": "O98 0.97", "F119": "H120 0.96", "H120": "F119 0.96"}, "bader_charges_e": {"O97": -1.5, "H102": 0.7, "F119": -0.82, "H120": 0.79, "sum over the atoms from the gas": -0.03}, "gap_eV": {"r²SCAN+rVV10": 6.66, "HSE06-D3(BJ)": 7.77}, "dipole_e_Å": -0.31}, {"state": "the path's start", "is": "a minimum", "energy_eV": -0.35, "lengths_Å": {"Si112–F119": 3.22, "O111–H120": 1.72, "F119–H120": 0.94, "Si112–O111": 1.64}}, {"state": "the saddle", "is": "a saddle", "energy_eV": 0.57, "lengths_Å": {"Si112–F119": 1.89, "O111–H120": 1.14, "F119–H120": 1.23, "Si112–O111": 1.76}, "angles_deg": {"H120–F119–Si112": 75, "O111–Si112–F119": 72, "F119–H120–O111": 130, "Si112–O111–H120": 83}, "imaginary_wavenumber_per_cm": 652, "stiff_vibrations_per_cm": [1437, 1445, 2017, 3033, 3111, 3141], "bonded_neighbours_Å": {"O111": "H120 1.14, Si81 1.66, Si112 1.76", "Si112": "F117 1.58, F118 1.67, F119 1.89, O111 1.76, C113 1.83", "F119": "H120 1.23, Si112 1.89", "H120": "O111 1.14, F119 1.23"}, "bader_charges_e": {"O111": -1.56, "Si112": 3.14, "F119": -0.8, "H120": 0.69}, "gap_eV": {"r²SCAN+rVV10": 6.67, "HSE06-D3(BJ)": 7.79}, "dipole_e_Å": -0.27}, {"state": "intermediate 1", "is": "a minimum", "energy_eV": 0.28, "lengths_Å": {"Si112–F119": 1.66, "O111–H120": 0.98, "F119–H120": 1.91, "Si112–O111": 1.92}}, {"state": "the path's end", "is": "a minimum", "energy_eV": -0.44, "lengths_Å": {"Si112–F119": 1.57, "O111–H120": 0.97, "F119–H120": 3.63, "Si112–O111": 3.22}, "stiff_vibrations_per_cm": [1436, 1440, 3040, 3123, 3134, 3714], "bonded_neighbours_Å": {"O111": "H120 0.97, Si81 1.63", "Si112": "F119 1.57, F117 1.58, F118 1.60, C113 1.82", "F119": "Si112 1.57", "H120": "O111 0.97"}, "bader_charges_e": {"O111": -1.48, "Si112": 3.15, "F119": -0.83, "H120": 0.68}, "gap_eV": {"r²SCAN+rVV10": 6.67, "HSE06-D3(BJ)": 7.73}, "dipole_e_Å": 0.02}, {"state": "the surface after the step", "is": "a minimum", "lengths_Å": {"O111–H120": 0.97}, "stiff_vibrations_per_cm": [3763], "bonded_neighbours_Å": {"O111": "H120 0.97, Si81 1.63", "H120": "O111 0.97"}, "bader_charges_e": {"O111": -1.48, "H120": 0.68}, "gap_eV": {"r²SCAN+rVV10": 6.71, "HSE06-D3(BJ)": 7.75}, "band_edges_from_the_vacuum_eV": {"r²SCAN+rVV10": {"highest_filled": -8.3, "lowest_empty": -1.59}, "HSE06-D3(BJ)": {"highest_filled": -9.19, "lowest_empty": -1.44}}, "dipole_e_Å": -0.09}, {"state": "the leaving gas", "is": "a molecule of SiCH₃F₃", "lengths_Å": {"Si112–F119": 1.58}, "stiff_vibrations_per_cm": [1442, 1444, 3039, 3124, 3127], "bonded_neighbours_Å": {"Si112": "F119 1.58, F117 1.58, F118 1.58, C113 1.82", "F119": "Si112 1.58"}, "bader_charges_e": {"Si112": 3.17, "F119": -0.84}, "homo_lumo_gap_eV": {"r²SCAN+rVV10": 8.92, "HSE06-D3(BJ)": 9.4}}]}, "structures": {"about": "Positions in Å of the reacting groups and the atoms that hold them, with the vacuum along +z. The minima and saddles are r²SCAN+rVV10's. The slab is periodic in its plane, so two bonded atoms may be printed a cell apart.", "the path's start": "Si81 5.10 12.31 12.78; O111 4.92 11.69 14.29; Si112 4.08 11.94 15.67; C113 3.32 10.43 16.33; H114 4.11 9.73 16.63; H115 2.70 10.66 17.19; H116 2.71 9.95 15.57; F117 5.08 12.60 16.70; F118 3.00 13.10 15.38; F119 6.42 9.77 15.27; H120 6.05 10.50 14.80", "the saddle": "Si81 5.10 12.33 12.72; O111 4.98 11.63 14.22; Si112 4.14 11.58 15.76; C113 3.15 10.11 16.23; H114 3.60 9.62 17.10; H115 2.11 10.36 16.44; H116 3.18 9.39 15.41; F117 4.67 12.62 16.83; F118 2.93 12.57 15.17; F119 5.75 10.60 15.94; H120 5.75 11.00 14.78", "the path's end": "Si81 5.02 12.25 12.74; O111 4.75 11.46 14.14; Si112 3.42 12.55 16.85; C113 2.97 10.79 16.95; H114 3.21 10.40 17.94; H115 1.90 10.66 16.77; H116 3.51 10.20 16.21; F117 2.72 13.38 18.00; F118 2.90 13.23 15.50; F119 4.96 12.84 16.95; H120 5.00 10.53 14.15"}, "run_times": ["relaxations with the learned potential PET-MAD and D3(BJ) (118 atoms): 128 s on 8 vCPUs (AMD EPYC).", "search for the step's paths with the learned potential PET-MAD and D3(BJ) (120 atoms): 3,638 s on 16 vCPUs (AMD EPYC).", "starts for a second search with the learned potential PET-MAD and D3(BJ) (120 atoms): 577 s on 8 vCPUs (AMD EPYC).", "searches for saddles and their ends with a learned potential, and not DFT (120 atoms): 72 s on one shared H100.", "single points on a second search's paths with the learned potential PET-MAD and D3(BJ) (120 atoms): 145 s on 4 vCPUs (Intel Xeon).", "search for the lowest product with the learned potential PET-MAD and D3(BJ) (120 atoms): 383 s on 16 vCPUs (AMD EPYC).", "first guesses at the step's saddles with the learned potential PET-MAD and D3(BJ) (120 atoms): 400 s on 16 vCPUs (AMD EPYC).", "relaxations with a learned potential, and not DFT (112 atoms): 40 s on one shared H100.", "checks of the proposed structures with the learned potential PET-MAD and D3(BJ) (120 atoms): 79 s on 8 vCPUs (AMD EPYC).", "search for adsorbed complexes with the learned potential PET-MAD and D3(BJ), 2 runs (120 atoms): 481 to 589 s each on 16 vCPUs (Intel Xeon).", "single points of a molecule or a capped cluster in HSE06-D3(BJ), ωB97M-V, r²SCAN+rVV10, in a triple-zeta basis, in PySCF, 7 runs (2 to 14 atoms): 10 to 79 s each on 8 vCPUs (AMD EPYC, Intel Xeon).", "CCSD(T) of a molecule or a capped cluster in a triple-zeta basis, with MP2 in a quadruple-zeta one, in PySCF, 4 runs (2 to 12 atoms): 10 to 76 s each on 8 vCPUs (AMD EPYC).", "CCSD(T) of a molecule or a capped cluster in a triple-zeta basis, with MP2 in a quadruple-zeta one, in PySCF, 3 runs (14 atoms): 162 to 209 s each on 16 vCPUs (AMD EPYC, Intel Xeon)."]}